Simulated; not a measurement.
{"formula": "CaZrGeO5", "space_group": "P-1", "property": "electronic permittivity and Born charges", "method": {"name": "HSE06 perturbation theory, with the ions held, on the structure from r²SCAN", "program": "dft", "known_error": "In our tests of HSE06 on 19 crystals without moments, the electronic permittivity was typically 2% from the measured one, and at worst 35% too low."}, "notes": ["Those differ slightly, which adds to the error of any difference between the runs, and can by itself fail a check.", "The indices and the reflectance, at normal incidence, hold well below the gap and above the vibrations, and the polarisability is by Clausius and Mossotti's relation. A single permittivity is a mean over directions, and the single index and the reflectance follow from the mean electronic permittivity. The principal indices are listed lowest first, and the birefringence is their spread.", "Tensors have x along a and y in the plane of a and b, and a Born tensor is that of the atom at its site's listed position, with a row for each direction of the field. An element's sites are numbered in the structure's order.", "The structure's stability wasn't tested in HSE06.", "The remaining notes are on the crystal's structure and ground state.", "The gap in r²SCAN is typically 20 to 30% too narrow, by our tests."], "caution": "Some of these results are doubtful; see the notes after them.", "values": {"electronic_permittivity": 3.45, "refractive_index": 1.86, "principal_refractive_indices": [1.816, 1.857, 1.899], "birefringence": 0.083, "reflectance_below_the_gap": 0.09, "electronic_polarisability_Å3_per_formula_unit": 11.4, "electronic_permittivity_tensor": [[3.37, -0.08, 0.01], [-0.08, 3.4, -0.07], [0.01, -0.07, 3.58]], "born_charges_e": [{"site": "Ca", "mean": 2.45, "tensor": [[2.69, -0.1, 0.11], [-0.08, 2.53, 0.07], [0.07, 0.06, 2.14]]}, {"site": "Zr1", "mean": 5.33, "tensor": [[5.14, 0.12, -0.33], [-0.06, 4.85, -0.73], [0.7, -0.46, 6.01]]}, {"site": "Zr2", "mean": 5.56, "tensor": [[4.74, -0.11, -0.36], [0.18, 5.24, -0.48], [-0.24, 0.28, 6.69]]}, {"site": "Ge", "mean": 3.42, "tensor": [[3.43, -0.27, 0.33], [-0.35, 3.53, 0.37], [-0.18, -0.14, 3.29]]}, {"site": "O1", "mean": -2.12, "tensor": [[-2.51, 0.34, 0.58], [0.19, -2.03, -0.27], [0.57, -0.28, -1.83]]}, {"site": "O2", "mean": -2.74, "tensor": [[-2.07, 0.17, 0.71], [0.15, -1.88, 1.04], [0.64, 0.99, -4.28]]}, {"site": "O3", "mean": -2.17, "tensor": [[-1.62, -0.01, -0.25], [-0.12, -3.01, -0.86], [-0.19, -0.88, -1.88]]}, {"site": "O4", "mean": -2.12, "tensor": [[-2.08, 0.44, -0.53], [0.64, -2.34, 0.55], [-0.58, 0.56, -1.94]]}, {"site": "O5", "mean": -2.16, "tensor": [[-2.78, -0.58, -0.61], [-0.49, -1.85, -0.31], [-0.55, -0.22, -1.86]]}]}, "structure": {"cell": {"a": 5.579, "b": 5.79, "c": 7.469, "alpha": 104.42, "beta": 101.78, "gamma": 107.29}, "sites": [["Ca", "2i", 0.3462, 0.6811, 0.2052], ["Zr", "1a", 0, 0, 0], ["Zr", "1b", 0, 0, 0.5], ["Ge", "2i", 0.3148, 0.6747, 0.7508], ["O", "2i", 0.0734, 0.6627, 0.8728], ["O", "2i", 0.1028, 0.9303, 0.2509], ["O", "2i", 0.2829, 0.3748, 0.6045], ["O", "2i", 0.3112, 0.891, 0.6251], ["O", "2i", 0.3975, 0.2459, 0.0567]], "relaxed_in": "r²SCAN", "starting_structure": "a calculated one from the Materials Project"}, "ground_state": {"method": "r²SCAN", "program": "dft", "energy_above_hull_meV_per_atom": 10, "magnetic_order": "none"}, "notes_on_the_results": {"notes": ["The field's k-mesh was a little too coarse. So HSE06's response is corrected by two thirds of the change that r²SCAN shows from that mesh to a converged one, since HSE06's electronic permittivity changed by about that share in our tests. Uncorrected, the mean electronic permittivity is 3.43."]}, "run_times": {"this_property": ["HSE06 single point (16 atoms, 18 k-points): 16 s on 16 vCPUs (AMD EPYC).", "HSE06 DFPT permittivity and Born charges with their ground state (16 atoms, 18 k-points): 4.8 min on 16 vCPUs (Intel Xeon).", "r²SCAN DFPT permittivity and Born charges with their ground state (16 atoms, 18 k-points): 40 s on 16 vCPUs (AMD EPYC).", "r²SCAN DFPT permittivity and Born charges with their ground state (16 atoms, 48 k-points, 48-point k-mesh for the density and further k-points of its own for the field's response): 18 s on 16 vCPUs (AMD EPYC).", "Together these used 96 vCPU-minutes."]}}